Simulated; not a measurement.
{"material": "amorphous Si₀.₉Al₀.₁O₁.₉₅ on InAlAs₂", "family": "amorphous insulators on silicon, germanium and other cubic channels", "design": {"channel": "InAlAs2", "host": "Si", "guest": "Al", "share": 0.1, "nitrogen": 0}, "what": "one periodic stack of amorphous Si₀.₉Al₀.₁O₁.₉₅ and InAlAs₂(001), with two interfaces", "formula": "Al30In24As40O119Si49", "method": "A stack is periodic, with two abrupt interfaces on InAlAs₂(001), and has no native oxide, interlayer, hydrogen or fixed charge. Both of the channel's faces end in Al and In. The insulator has just enough extra anions to take the electrons of the faces' cut bonds. The channel is an unstrained, ordered cell of eight atoms, and not a random alloy. The insulator was melted and quenched between the faces by the learned potential PET-MAD, with every mass set to 25 u, under restraints that keep the channel whole, its back bonds free of anions, the anions apart and the film unpolarised. Then r²SCAN relaxed it for up to about eight steps at one k-point, with the channel's inner planes held, and lined up the two sides by the potentials at their atoms. The insulator's edges are medians over 6 cells of the glass alone, which PET-MAD quenched and r²SCAN relaxed. They are from PBE0 with 1/ε∞ of exact exchange, in one snapshot of PET-MAD's zero-point and 300 K vibrations. The channel's edges are HSE06's at r²SCAN's lattice, with the valence edge raised as spin–orbit coupling raises r²SCAN's. The code is our DFT code, but for the channel's lattice and spin–orbit shift and the glass's ε∞, which are VASP's.", "check_against_measurements": {"summary": "This method failed its check, against internal photoemission from one group on 12 channels and photoemission from seven groups on silicon. Between channels, a change in the insulator's conduction edge over the channel's valence edge was 0.68 eV off (root mean square), where 0.5 was allowed and predicting no change gives 0.70. A change of insulator was 0.69 eV off for electrons, against 0.64, and 0.87 for holes, against 0.92. Without silica, both were about twice as far off as predicting no change. Against internal photoemission, the conduction edges of insulators other than silica lay 0.5 eV too low on silicon, on average, and 0.5 eV too high on germanium. Barriers for holes were 0.7 eV too high on average, and Al₂O₃'s and HfO₂'s on silicon 0.9 to 2.3 eV too high. Nine of the alloy channels weren't compared, SiGe among them. The channel's gap, which the barrier for electrons subtracts, is unchecked, as are the density, the permittivity and the bonds.", "properties": {}}, "caveats": ["The potential feels no long-range field, and it sets where the ions near the interface end up, and so the interface's dipole. Melting eight pairs again in r²SCAN moved their mean barriers by up to 0.7 eV, and the standard errors leave that out.", "A stack has a gap if r²SCAN gives it over 0.3 eV at its one k-point. The others are averaged in, and the mean is unsound if they are the majority.", "By our own rule, a cell is partly crystallised if its cations' strongest Bragg peak is over half a perfect crystal's. Glassy ones have 0.15 to 0.4 of it, and some lie between.", "The hybrid's gaps of these glasses can miss those of real films by about 2 eV either way. Silica's is 9.9 eV against a measured 8.9 (Afanas'ev and Stesmans, 2000)."], "this_stack": {"electron_barrier_ev": 2.815, "hole_barrier_ev": 5.139, "r2scan_gap_at_one_k_point_ev": 1.705}, "mean_of_all_stacks": {"electron_barrier_ev": 3.741, "hole_barrier_ev": 4.214, "percent_with_a_gap": 100.0}, "partly_crystallised": false, "strongest_bragg_peak_of_the_cations": 0.182, "mean_atom_of_the_channel_faces": {"bonds_to_insulator_anions": 2.062, "bonds_to_insulator_cations": 0.188, "bonds_along_the_face": 0.0, "share_with_under_four_bonds": 0.188}, "largest_force_left_ev_angstrom": 0.256, "quench_ps": 13.8, "structure_from_learned_potential": {"lattice_angstrom": [[11.771, 0.0, 0.0], [0.0, 11.771, 0.0], [0.0, 0.0, 34.819]], "sites_fractional": [["Al", 0.974, 0.0005, 0.4392], ["In", 0.2668, 0.2424, 0.408], ["Al", 0.9701, 0.4585, 0.4247], ["In", 0.2892, 0.7979, 0.4251], ["Al", 0.5315, 0.9462, 0.4251], ["In", 0.7343, 0.2367, 0.4203], ["Al", 0.4675, 0.5111, 0.43], ["In", 0.7553, 0.78, 0.4134], ["As", 0.1115, 0.3759, 0.3799], ["As", 0.4054, 0.1092, 0.3766], ["As", 0.1031, 0.8798, 0.391], ["As", 0.389, 0.6421, 0.3805], ["As", 0.5927, 0.3743, 0.3854], ["As", 0.8956, 0.1268, 0.3844], ["As", 0.6221, 0.881, 0.3657], ["As", 0.8867, 0.6193, 0.3845], ["Al", 0.0005, 0.2508, 0.3379], ["In", 0.2443, 0.9977, 0.341], ["Al", 0.0036, 0.7516, 0.3417], ["In", 0.2547, 0.5093, 0.3399], ["Al", 0.4975, 0.2492, 0.3372], ["In", 0.7659, 0.0158, 0.3357], ["Al", 0.4995, 0.7474, 0.3347], ["In", 0.7413, 0.4952, 0.3412], ["As", 0.1142, 0.125, 0.2958], ["As", 0.3858, 0.375, 0.2958], ["As", 0.1142, 0.625, 0.2958], ["As", 0.3858, 0.875, 0.2958], ["As", 0.6142, 0.125, 0.2958], ["As", 0.8858, 0.375, 0.2958], ["As", 0.6142, 0.625, 0.2958], ["As", 0.8858, 0.875, 0.2958], ["Al", 0.0, 0.0, 0.2535], ["In", 0.25, 0.25, 0.2535], ["Al", 0.0, 0.5, 0.2535], ["In", 0.25, 0.75, 0.2535], ["Al", 0.5, 0.0, 0.2535], ["In", 0.75, 0.25, 0.2535], ["Al", 0.5, 0.5, 0.2535], ["In", 0.75, 0.75, 0.2535], ["As", 0.1142, 0.375, 0.2113], ["As", 0.3858, 0.125, 0.2113], ["As", 0.1142, 0.875, 0.2113], ["As", 0.3858, 0.625, 0.2113], ["As", 0.6142, 0.375, 0.2113], ["As", 0.8858, 0.125, 0.2113], ["As", 0.6142, 0.875, 0.2113], ["As", 0.8858, 0.625, 0.2113], ["Al", 0.0, 0.25, 0.169], ["In", 0.25, 0.0, 0.169], ["Al", 0.0, 0.75, 0.169], ["In", 0.25, 0.5, 0.169], ["Al", 0.5, 0.25, 0.169], ["In", 0.75, 0.0, 0.169], ["Al", 0.5, 0.75, 0.169], ["In", 0.75, 0.5, 0.169], ["As", 0.1142, 0.125, 0.1268], ["As", 0.3858, 0.375, 0.1268], ["As", 0.1142, 0.625, 0.1268], ["As", 0.3858, 0.875, 0.1268], ["As", 0.6142, 0.125, 0.1268], ["As", 0.8858, 0.375, 0.1268], ["As", 0.6142, 0.625, 0.1268], ["As", 0.8858, 0.875, 0.1268], ["Al", 0.9999, 0.0025, 0.0847], ["In", 0.2599, 0.2372, 0.0824], ["Al", 0.0096, 0.4952, 0.0872], ["In", 0.2488, 0.7472, 0.083], ["Al", 0.4972, 0.0025, 0.0851], ["In", 0.7412, 0.2548, 0.0849], ["Al", 0.4979, 0.4981, 0.0855], ["In", 0.7591, 0.7424, 0.0871], ["As", 0.1188, 0.3728, 0.0426], ["As", 0.4037, 0.1265, 0.0364], ["As", 0.1008, 0.8691, 0.0419], ["As", 0.3923, 0.6213, 0.0407], ["As", 0.5915, 0.3672, 0.042], ["As", 0.8841, 0.1341, 0.045], ["As", 0.6169, 0.868, 0.0497], ["As", 0.9143, 0.6332, 0.0477], ["Al", 0.9723, 0.2814, 0.0024], ["In", 0.2735, 0.9668, 0.0103], ["Al", 0.9533, 0.7916, 0.9895], ["In", 0.2601, 0.4881, 0.9998], ["Al", 0.5219, 0.2764, 0.9652], ["In", 0.7428, 0.0008, 0.0095], ["Al", 0.5201, 0.7523, 0.0016], ["In", 0.76, 0.4964, 0.0287], ["O", 0.5029, 0.1449, 0.946], ["O", 0.1973, 0.3453, 0.588], ["O", 0.9809, 0.4969, 0.4731], ["O", 0.2154, 0.3846, 0.6671], ["O", 0.8588, 0.1155, 0.9371], ["O", 0.5288, 0.1883, 0.7686], ["O", 0.1512, 0.3638, 0.833], ["O", 0.0614, 0.7769, 0.9555], ["O", 0.6751, 0.109, 0.8174], ["O", 0.7476, 0.5048, 0.807], ["Si", 0.3189, 0.3706, 0.4794], ["O", 0.3039, 0.7922, 0.5444], ["O", 0.6329, 0.043, 0.89], ["O", 0.603, 0.5557, 0.54], ["O", 0.6352, 0.0463, 0.4426], ["O", 0.4991, 0.7728, 0.5117], ["O", 0.3361, 0.4512, 0.4418], ["O", 0.1863, 0.6335, 0.7888], ["O", 0.5816, 0.2542, 0.5355], ["O", 0.9792, 0.2489, 0.5927], ["Si", 0.3464, 0.4354, 0.9212], ["Si", 0.5464, 0.6561, 0.7657], ["O", 0.3412, 0.6402, 0.843], ["Si", 0.925, 0.9635, 0.6612], ["O", 0.2704, 0.5391, 0.6259], ["O", 0.7291, 0.095, 0.7438], ["Al", 0.1386, 0.3142, 0.7046], ["Si", 0.821, 0.7932, 0.8844], ["O", 0.5493, 0.9174, 0.8315], ["Al", 0.8807, 0.5248, 0.7837], ["O", 0.333, 0.4754, 0.7893], ["Si", 0.8775, 0.3033, 0.5666], ["Si", 0.7355, 0.6614, 0.9527], ["Si", 0.9258, 0.4893, 0.6994], ["O", 0.7572, 0.1183, 0.499], ["Si", 0.0016, 0.1143, 0.5991], ["Si", 0.4816, 0.55, 0.5618], ["O", 0.8468, 0.5194, 0.7345], ["O", 0.7659, 0.6883, 0.9085], ["O", 0.5977, 0.7104, 0.7277], ["Si", 0.0743, 0.7121, 0.7819], ["O", 0.4446, 0.3757, 0.4985], ["O", 0.7087, 0.6916, 0.4942], ["Si", 0.2405, 0.2791, 0.8548], ["Si", 0.0605, 0.3218, 0.7991], ["O", 0.2523, 0.9771, 0.6674], ["Si", 0.6024, 0.7915, 0.8394], ["O", 0.5755, 0.5089, 0.7587], ["O", 0.4475, 0.1451, 0.6959], ["Al", 0.0524, 0.1235, 0.8484], ["O", 0.5711, 0.5495, 0.462], ["O", 0.4223, 0.5057, 0.6991], ["Si", 0.29, 0.3539, 0.7771], ["O", 0.9068, 0.0473, 0.6252], ["O", 0.7503, 0.5223, 0.9587], ["O", 0.6008, 0.8147, 0.4453], ["O", 0.942, 0.7696, 0.8649], ["O", 0.3304, 0.272, 0.814], ["O", 0.3598, 0.3023, 0.7412], ["O", 0.0187, 0.3962, 0.7076], ["Si", 0.7733, 0.3852, 0.9542], ["O", 0.1571, 0.7749, 0.6647], ["Si", 0.9063, 0.9874, 0.9387], ["Si", 0.4666, 0.3176, 0.5404], ["O", 0.1902, 0.9763, 0.5284], ["O", 0.6816, 0.9109, 0.5046], ["O", 0.7301, 0.8191, 0.8513], ["O", 0.2052, 0.8899, 0.6003], ["O", 0.2463, 0.9112, 0.9461], ["Si", 0.6574, 0.5618, 0.4977], ["Si", 0.486, 0.7519, 0.6206], ["O", 0.4858, 0.0414, 0.6296], ["O", 0.7773, 0.2174, 0.5721], ["O", 0.0069, 0.9853, 0.8496], ["Si", 0.248, 0.8578, 0.643], ["O", 0.3122, 0.3436, 0.8873], ["O", 0.6081, 0.7099, 0.8019], ["O", 0.6559, 0.3208, 0.9557], ["O", 0.9886, 0.6308, 0.6845], ["O", 0.2053, 0.5917, 0.7055], ["O", 0.9597, 0.6462, 0.7905], ["O", 0.0428, 0.9864, 0.9309], ["Al", 0.2957, 0.5199, 0.6748], ["O", 0.3549, 0.2404, 0.5503], ["Si", 0.0925, 0.0711, 0.5222], ["O", 0.837, 0.9433, 0.4508], ["Si", 0.9336, 0.2278, 0.9221], ["O", 0.1956, 0.1557, 0.8623], ["O", 0.429, 0.5313, 0.9012], ["Si", 0.5637, 0.0311, 0.9308], ["Si", 0.5373, 0.071, 0.6698], ["O", 0.4113, 0.6686, 0.7714], ["O", 0.0836, 0.7562, 0.7375], ["O", 0.8361, 0.9029, 0.9116], ["O", 0.9126, 0.3273, 0.5218], ["O", 0.1607, 0.3349, 0.7608], ["O", 0.039, 0.0549, 0.4796], ["Si", 0.6181, 0.7959, 0.4914], ["Si", 0.1178, 0.6919, 0.6985], ["O", 0.2297, 0.3969, 0.5147], ["O", 0.7138, 0.303, 0.7753], ["O", 0.9346, 0.8318, 0.6479], ["O", 0.0218, 0.2479, 0.9575], ["Si", 0.5468, 0.4696, 0.7102], ["O", 0.0032, 0.0506, 0.5578], ["O", 0.3682, 0.7904, 0.6418], ["O", 0.6087, 0.6895, 0.9682], ["Si", 0.0437, 0.8559, 0.8513], ["Si", 0.2279, 0.2932, 0.546], ["Si", 0.5058, 0.9854, 0.5863], ["Si", 0.3731, 0.8542, 0.9377], ["Si", 0.65, 0.6739, 0.6861], ["O", 0.9614, 0.4073, 0.7943], ["O", 0.1411, 0.1964, 0.5321], ["O", 0.3814, 0.9934, 0.5668], ["Si", 0.415, 0.6558, 0.882], ["O", 0.1647, 0.1733, 0.6975], ["Si", 0.7091, 0.0405, 0.7014], ["Si", 0.674, 0.1712, 0.7763], ["O", 0.0916, 0.8188, 0.8101], ["O", 0.8615, 0.4626, 0.6597], ["O", 0.6084, 0.0426, 0.5654], ["O", 0.6391, 0.5353, 0.6852], ["O", 0.7814, 0.7069, 0.6815], ["O", 0.5885, 0.9689, 0.6983], ["Al", 0.6809, 0.1515, 0.5428], ["O", 0.1412, 0.8371, 0.8847], ["O", 0.6622, 0.1376, 0.6713], ["O", 0.2395, 0.4936, 0.9421], ["Si", 0.3149, 0.6094, 0.7987], ["Si", 0.182, 0.4352, 0.6215], ["O", 0.0518, 0.4789, 0.6214], ["Si", 0.1201, 0.8717, 0.9288], ["O", 0.8566, 0.431, 0.584], ["O", 0.5322, 0.8513, 0.5935], ["O", 0.4134, 0.3716, 0.9562], ["O", 0.5534, 0.3708, 0.8197], ["O", 0.3557, 0.739, 0.9137], ["O", 0.5333, 0.7187, 0.8713], ["Si", 0.1474, 0.0686, 0.6687], ["O", 0.0352, 0.1907, 0.8034], ["O", 0.8903, 0.6341, 0.6163], ["Si", 0.3705, 0.7168, 0.5131], ["O", 0.2828, 0.2458, 0.4649], ["O", 0.4637, 0.4185, 0.5733], ["O", 0.8191, 0.9701, 0.6907], ["O", 0.4605, 0.9412, 0.9192], ["O", 0.476, 0.1281, 0.8464], ["Si", 0.8801, 0.4128, 0.4874], ["Si", 0.6545, 0.4186, 0.7931], ["O", 0.8488, 0.3653, 0.9943], ["Si", 0.4732, 0.2396, 0.727], ["O", 0.3932, 0.9298, 0.4372], ["O", 0.7608, 0.4729, 0.4969], ["O", 0.9799, 0.2075, 0.8806], ["O", 0.3842, 0.5929, 0.5328], ["O", 0.118, 0.1101, 0.625], ["Si", 0.5839, 0.0443, 0.847], ["Al", 0.4789, 0.2438, 0.8177], ["O", 0.6447, 0.9777, 0.9626], ["O", 0.0376, 0.9973, 0.6844], ["O", 0.5779, 0.7366, 0.6546], ["O", 0.8498, 0.3396, 0.9197], ["O", 0.4821, 0.6311, 0.5994], ["Si", 0.7296, 0.0065, 0.4748], ["O", 0.5629, 0.334, 0.7125], ["O", 0.407, 0.8334, 0.9828], ["Si", 0.9163, 0.4971, 0.6181], ["O", 0.8645, 0.3523, 0.4437], ["Si", 0.8938, 0.7057, 0.6555], ["Si", 0.2703, 0.9156, 0.5595], ["O", 0.8959, 0.934, 0.9826], ["O", 0.3067, 0.7042, 0.4735], ["O", 0.8266, 0.7232, 0.9793]]}, "structure_after_r2scan": {"lattice_angstrom": [[11.771, 0.0, 0.0], [0.0, 11.771, 0.0], [0.0, 0.0, 34.819]], "sites_fractional": [["Al", 0.9729, 0.0013, 0.4374], ["In", 0.2684, 0.251, 0.4076], ["Al", 0.9714, 0.4689, 0.4241], ["In", 0.2892, 0.7934, 0.42], ["Al", 0.5337, 0.9311, 0.4289], ["In", 0.7443, 0.2554, 0.4107], ["Al", 0.4289, 0.5607, 0.4432], ["In", 0.759, 0.7814, 0.4121], ["As", 0.1104, 0.3792, 0.3801], ["As", 0.4078, 0.1141, 0.379], ["As", 0.1013, 0.8805, 0.3903], ["As", 0.39, 0.6378, 0.3783], ["As", 0.59, 0.3814, 0.3836], ["As", 0.899, 0.1259, 0.3827], ["As", 0.6208, 0.883, 0.3672], ["As", 0.8864, 0.6218, 0.3833], ["Al", 0.0029, 0.2528, 0.3373], ["In", 0.2495, 0.0033, 0.3414], ["Al", 0.0037, 0.7519, 0.3408], ["In", 0.2531, 0.5059, 0.3389], ["Al", 0.5005, 0.25, 0.3373], ["In", 0.7642, 0.0156, 0.3355], ["Al", 0.5024, 0.7497, 0.3346], ["In", 0.74, 0.4932, 0.3406], ["As", 0.1142, 0.125, 0.2958], ["As", 0.3858, 0.375, 0.2958], ["As", 0.1142, 0.625, 0.2958], ["As", 0.3858, 0.875, 0.2958], ["As", 0.6142, 0.125, 0.2958], ["As", 0.8858, 0.375, 0.2958], ["As", 0.6142, 0.625, 0.2958], ["As", 0.8858, 0.875, 0.2958], ["Al", 0.0, 0.0, 0.2535], ["In", 0.25, 0.25, 0.2535], ["Al", 0.0, 0.5, 0.2535], ["In", 0.25, 0.75, 0.2535], ["Al", 0.5, 0.0, 0.2535], ["In", 0.75, 0.25, 0.2535], ["Al", 0.5, 0.5, 0.2535], ["In", 0.75, 0.75, 0.2535], ["As", 0.1142, 0.375, 0.2113], ["As", 0.3858, 0.125, 0.2113], ["As", 0.1142, 0.875, 0.2113], ["As", 0.3858, 0.625, 0.2113], ["As", 0.6142, 0.375, 0.2113], ["As", 0.8858, 0.125, 0.2113], ["As", 0.6142, 0.875, 0.2113], ["As", 0.8858, 0.625, 0.2113], ["Al", 0.0, 0.25, 0.169], ["In", 0.25, 0.0, 0.169], ["Al", 0.0, 0.75, 0.169], ["In", 0.25, 0.5, 0.169], ["Al", 0.5, 0.25, 0.169], ["In", 0.75, 0.0, 0.169], ["Al", 0.5, 0.75, 0.169], ["In", 0.75, 0.5, 0.169], ["As", 0.1142, 0.125, 0.1268], ["As", 0.3858, 0.375, 0.1268], ["As", 0.1142, 0.625, 0.1268], ["As", 0.3858, 0.875, 0.1268], ["As", 0.6142, 0.125, 0.1268], ["As", 0.8858, 0.375, 0.1268], ["As", 0.6142, 0.625, 0.1268], ["As", 0.8858, 0.875, 0.1268], ["Al", 0.9993, 0.0029, 0.0842], ["In", 0.2593, 0.2386, 0.0825], ["Al", 0.0058, 0.4979, 0.0864], ["In", 0.2515, 0.7449, 0.083], ["Al", 0.4977, 0.0019, 0.0843], ["In", 0.7424, 0.2538, 0.0843], ["Al", 0.4985, 0.4964, 0.0837], ["In", 0.7593, 0.7423, 0.0866], ["As", 0.119, 0.3761, 0.0416], ["As", 0.4047, 0.1296, 0.0362], ["As", 0.1005, 0.8668, 0.0404], ["As", 0.3963, 0.6253, 0.0383], ["As", 0.5915, 0.3619, 0.0386], ["As", 0.8876, 0.1374, 0.0431], ["As", 0.6194, 0.8703, 0.0475], ["As", 0.9125, 0.6354, 0.0456], ["Al", 0.9744, 0.2858, 0.0004], ["In", 0.2726, 0.9724, 0.0103], ["Al", 0.964, 0.8131, 0.9849], ["In", 0.2577, 0.4947, 0.9985], ["Al", 0.5369, 0.2976, 0.9601], ["In", 0.7469, 0.0028, 0.0072], ["Al", 0.5234, 0.7572, 0.9985], ["In", 0.7587, 0.497, 0.0275], ["O", 0.5201, 0.1629, 0.9432], ["O", 0.19, 0.3456, 0.5881], ["O", 0.9726, 0.5059, 0.4729], ["O", 0.2167, 0.3927, 0.6654], ["O", 0.8656, 0.1352, 0.9315], ["O", 0.53, 0.2005, 0.7639], ["O", 0.155, 0.3789, 0.8287], ["O", 0.067, 0.7967, 0.9494], ["O", 0.6769, 0.1187, 0.8121], ["O", 0.7515, 0.5163, 0.8028], ["Si", 0.3144, 0.3674, 0.4804], ["O", 0.2969, 0.8009, 0.5279], ["O", 0.6372, 0.0575, 0.8857], ["O", 0.6021, 0.5417, 0.5415], ["O", 0.63, 0.0304, 0.4471], ["O", 0.5133, 0.7678, 0.5149], ["O", 0.3267, 0.4527, 0.4441], ["O", 0.1924, 0.6517, 0.7841], ["O", 0.5641, 0.2319, 0.5377], ["O", 0.9735, 0.2504, 0.5901], ["Si", 0.3496, 0.4496, 0.9184], ["Si", 0.5525, 0.6664, 0.7632], ["O", 0.3498, 0.6547, 0.838], ["Si", 0.9218, 0.9689, 0.6583], ["O", 0.2705, 0.5436, 0.6226], ["O", 0.729, 0.1113, 0.7377], ["Al", 0.139, 0.3185, 0.7016], ["Si", 0.8283, 0.8096, 0.8817], ["O", 0.5544, 0.9279, 0.8279], ["Al", 0.884, 0.537, 0.7795], ["O", 0.334, 0.4895, 0.7837], ["Si", 0.8746, 0.3085, 0.5636], ["Si", 0.7475, 0.6785, 0.9516], ["Si", 0.9264, 0.4946, 0.6954], ["O", 0.7589, 0.109, 0.5019], ["Si", 0.9961, 0.116, 0.5958], ["Si", 0.483, 0.5415, 0.5647], ["O", 0.8496, 0.528, 0.7304], ["O", 0.7768, 0.7064, 0.907], ["O", 0.6116, 0.7197, 0.7264], ["Si", 0.078, 0.7267, 0.7774], ["O", 0.4385, 0.3708, 0.5008], ["O", 0.7151, 0.6746, 0.4966], ["Si", 0.2447, 0.2952, 0.8511], ["Si", 0.0638, 0.3348, 0.7956], ["O", 0.2493, 0.9776, 0.6618], ["Si", 0.6079, 0.8029, 0.8371], ["O", 0.5782, 0.5181, 0.7552], ["O", 0.4473, 0.1554, 0.6909], ["Al", 0.0595, 0.1385, 0.8451], ["O", 0.5602, 0.5465, 0.4648], ["O", 0.4249, 0.5175, 0.6955], ["Si", 0.2922, 0.3668, 0.7727], ["O", 0.9011, 0.0528, 0.6226], ["O", 0.7713, 0.5411, 0.9569], ["O", 0.6069, 0.7996, 0.4473], ["O", 0.9479, 0.7857, 0.8608], ["O", 0.3339, 0.2874, 0.8098], ["O", 0.3604, 0.313, 0.7366], ["O", 0.0174, 0.3987, 0.7027], ["Si", 0.7866, 0.4044, 0.9503], ["O", 0.1535, 0.7778, 0.6586], ["Si", 0.9135, 0.0073, 0.9343], ["Si", 0.4573, 0.3078, 0.542], ["O", 0.1908, 0.9883, 0.5268], ["O", 0.6991, 0.8963, 0.5058], ["O", 0.7362, 0.8301, 0.8482], ["O", 0.2227, 0.8794, 0.5937], ["O", 0.2524, 0.9288, 0.9421], ["Si", 0.6529, 0.5498, 0.4984], ["Si", 0.487, 0.7464, 0.621], ["O", 0.4785, 0.0317, 0.6272], ["O", 0.7678, 0.2321, 0.5699], ["O", 0.0103, 0.0018, 0.844], ["Si", 0.2506, 0.8566, 0.6383], ["O", 0.3163, 0.3613, 0.883], ["O", 0.6105, 0.7186, 0.8], ["O", 0.6646, 0.3501, 0.9465], ["O", 0.9907, 0.6365, 0.6804], ["O", 0.2064, 0.6006, 0.7019], ["O", 0.9648, 0.6576, 0.7852], ["O", 0.0497, 0.0068, 0.9251], ["Al", 0.2974, 0.5282, 0.6717], ["O", 0.342, 0.2355, 0.551], ["Si", 0.0873, 0.0755, 0.5201], ["O", 0.838, 0.9427, 0.4492], ["Si", 0.9452, 0.2463, 0.9189], ["O", 0.2038, 0.1698, 0.8572], ["O", 0.4275, 0.5489, 0.8982], ["Si", 0.5731, 0.046, 0.9277], ["Si", 0.5332, 0.0731, 0.6661], ["O", 0.417, 0.6802, 0.7661], ["O", 0.0858, 0.7684, 0.7325], ["O", 0.8442, 0.9229, 0.9067], ["O", 0.9138, 0.3264, 0.5188], ["O", 0.1628, 0.3455, 0.7567], ["O", 0.0368, 0.0575, 0.4775], ["Si", 0.6325, 0.7839, 0.4931], ["Si", 0.1182, 0.6994, 0.6943], ["O", 0.2247, 0.3982, 0.5153], ["O", 0.7161, 0.3146, 0.7705], ["O", 0.9353, 0.839, 0.6438], ["O", 0.03, 0.2599, 0.9554], ["Si", 0.5484, 0.4791, 0.7069], ["O", 0.9965, 0.0504, 0.555], ["O", 0.3679, 0.7839, 0.6417], ["O", 0.6181, 0.6995, 0.9658], ["Si", 0.048, 0.8728, 0.8468], ["Si", 0.2183, 0.294, 0.5461], ["Si", 0.5093, 0.9768, 0.5842], ["Si", 0.3785, 0.8701, 0.9346], ["Si", 0.6563, 0.6815, 0.6843], ["O", 0.9652, 0.4198, 0.7897], ["O", 0.1286, 0.2024, 0.5307], ["O", 0.3933, 0.9865, 0.5594], ["Si", 0.4179, 0.6722, 0.8784], ["O", 0.1653, 0.1784, 0.6919], ["Si", 0.7062, 0.0472, 0.6972], ["Si", 0.6751, 0.183, 0.7716], ["O", 0.0927, 0.8344, 0.805], ["O", 0.8604, 0.4702, 0.6558], ["O", 0.6213, 0.0305, 0.5681], ["O", 0.6421, 0.5439, 0.6823], ["O", 0.7863, 0.7131, 0.6777], ["O", 0.5843, 0.9774, 0.6969], ["Al", 0.6795, 0.1459, 0.5437], ["O", 0.1481, 0.858, 0.8793], ["O", 0.6593, 0.1366, 0.6643], ["O", 0.2414, 0.5018, 0.9401], ["Si", 0.3202, 0.6238, 0.794], ["Si", 0.1809, 0.4406, 0.62], ["O", 0.0518, 0.4862, 0.6194], ["Si", 0.1276, 0.8923, 0.9236], ["O", 0.8608, 0.4388, 0.5797], ["O", 0.5254, 0.8408, 0.591], ["O", 0.4221, 0.3843, 0.9512], ["O", 0.5575, 0.3808, 0.8158], ["O", 0.3574, 0.7601, 0.9078], ["O", 0.5393, 0.7311, 0.8691], ["Si", 0.1458, 0.0708, 0.6643], ["O", 0.0399, 0.2037, 0.7998], ["O", 0.8927, 0.6411, 0.6121], ["Si", 0.3875, 0.7119, 0.5117], ["O", 0.2773, 0.2447, 0.465], ["O", 0.4583, 0.41, 0.5749], ["O", 0.815, 0.9735, 0.6874], ["O", 0.4665, 0.9592, 0.9171], ["O", 0.4783, 0.1382, 0.8413], ["Si", 0.8775, 0.4124, 0.485], ["Si", 0.6587, 0.4291, 0.7896], ["O", 0.8507, 0.3695, 0.9912], ["Si", 0.4735, 0.2495, 0.7224], ["O", 0.3938, 0.9146, 0.4389], ["O", 0.7501, 0.4549, 0.4939], ["O", 0.994, 0.2273, 0.8775], ["O", 0.3859, 0.598, 0.5377], ["O", 0.1148, 0.1071, 0.6202], ["Si", 0.5868, 0.0556, 0.843], ["Al", 0.481, 0.2555, 0.8138], ["O", 0.6575, 0.9892, 0.9576], ["O", 0.035, 0.0036, 0.6812], ["O", 0.5808, 0.7471, 0.6544], ["O", 0.8669, 0.3617, 0.9162], ["O", 0.4905, 0.6203, 0.6032], ["Si", 0.7325, 1.0, 0.4764], ["O", 0.5632, 0.3433, 0.7075], ["O", 0.4122, 0.8389, 0.9787], ["Si", 0.917, 0.5042, 0.6144], ["O", 0.8715, 0.3567, 0.4404], ["Si", 0.8971, 0.7122, 0.6513], ["Si", 0.2772, 0.9163, 0.5522], ["O", 0.9062, 0.9548, 0.9779], ["O", 0.3577, 0.6761, 0.4676], ["O", 0.8349, 0.7471, 0.9776]]}, "definitions": "The barrier for holes is the channel's valence edge less the insulator's, and that for electrons is the insulator's conduction edge less the channel's. By our own rule, the glass's valence edge passes over one filled level for every 20 anions, which in oxides usually puts it 0.2 to 0.7 eV under the highest, and with nitrogen can put it further. Its conduction edge passes over up to as many empty levels that are spread over fewer than ten atoms.", "run_times": ["r²SCAN and HSE06 on the channel's crystal in our DFT code (8 atoms): 322 s on 16 vCPUs (Intel Xeon).", "melt, quench and vibrations of the glass with PET-MAD, 6 runs (118 atoms): 2,426 to 2,746 s each on 4 vCPUs (AMD EPYC).", "r²SCAN relaxation of the glass in our DFT code, 6 runs (118 atoms): 82 to 181 s each on 16 vCPUs (AMD EPYC, Intel Xeon).", "levels of the glass in our DFT code, once with HSE06 and twice with dielectric-dependent PBE0, 6 runs (118 atoms): 219 to 574 s each on 16 vCPUs (AMD EPYC, Intel Xeon).", "melt and quench of the insulator on the channel with PET-MAD, 10 runs (262 atoms): 697 to 2,441 s each on 16 vCPUs (AMD EPYC, Intel Xeon).", "r²SCAN relaxation of the stack in our DFT code, 10 runs (262 atoms): 252 to 431 s each on 16 vCPUs (AMD EPYC, Intel Xeon)."]}